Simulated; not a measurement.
{"formula": "C18H12CuKN2O2", "space_group": "P-1", "property": "surface energy and band edges", "of": {"face": "(0 1 0)", "termination": "H, with H (out of CH) at 0.55 Å, half a plane of H at 0.85 Å, C at 1.02 Å, half a plane of C at 1.32 Å, C (out of C2H) at 1.87 Å, half a plane of C at 2.08 Å, half a plane of C at 2.66 Å, H at 2.80 Å, CH (out of C2H) at 2.92 Å, half a plane of C at 3.40 Å, H at 3.59 Å, N at 3.68 Å, half a plane of H at 3.98 Å, C (out of CH) at 4.26 Å, H at 4.39 Å, 2 C at 4.50 Å, C at 4.70 Å and H at 5.10 Å beneath it as cut"}, "method": {"name": "r²SCAN+rVV10 on a slab, with HSE06 for the band edges that are marked so", "program": "dft", "known_error": "In our tests on ten faces, ionisation energies were on average 0.4 eV off in HSE06 and 0.8 in r²SCAN, and up to 1.1 and 1.7 too low (MgO), and seven faces' affinities 0.3 and 0.4 eV off on average, and up to 0.9 and 1.2; the surface energy is untested."}, "notes": ["Layers, chains or molecules can stay where the learned potential left them, with forces under the limit, so the outer atoms' moves are unsure.", "The cut isn't flat, but goes round some atoms.", "The cut breaks only long contacts, 5.4 K–C (3.32 Å) per nm², for the two new faces together.", "The slab is bare and stoichiometric. A learned potential (PET-OMat) chose its cut and starting positions, from which r²SCAN+rVV10 relaxed it, with its middle held. A reconstruction may have been missed.", "The remaining notes are on the crystal's structure and ground state.", "r²SCAN binds monovalent Cu in oxides too weakly against divalent Cu and the metal, by about 0.1 eV for each Cu atom in our test against measurement. So it makes Cu₂O unstable against CuO and Cu, though the real one is stable.", "r²SCAN+rVV10 puts Cu's and Ag's filled d levels too high, so such a compound's gap is typically 0.6 to 1.1 eV too narrow, and can close."], "values": {"surface_energy_J_per_m2": 0.17, "ionisation_energy_eV": 3.66, "electron_affinity_eV": 2.26, "ionisation_energy_hse06_eV": 4.17, "electron_affinity_hse06_eV": 1.89, "gap_at_face_eV": 1.4, "tensile_surface_stress_averaged_over_directions_N_per_m": -0.1, "outer_atoms_move_out_from_slab_middle_A": {"H": 0.0}}, "structure": {"cell": {"a": 7.269, "b": 10.277, "c": 10.845, "alpha": 72.31, "beta": 71.39, "gamma": 80.5}, "sites": [["K", "2i", 0.2396, 0.0781, 0.4853], ["Cu", "2i", 0.3267, 0.8218, 0.3399], ["C", "2i", 0.0066, 0.4455, 0.7635], ["C", "2i", 0.0423, 0.309, 0.266], ["C", "2i", 0.08, 0.4433, 0.1878], ["C", "2i", 0.0841, 0.7184, 0.603], ["C", "2i", 0.1357, 0.4671, 0.6315], ["C", "2i", 0.1723, 0.603, 0.5508], ["C", "2i", 0.1848, 0.9974, 0.1186], ["C", "2i", 0.1839, 0.1114, 0.0081], ["C", "2i", 0.2372, 0.3593, 0.5756], ["C", "2i", 0.297, 0.7354, 0.8984], ["C", "2i", 0.3047, 0.8523, 0.789], ["C", "2i", 0.3172, 0.207, 0.9698], ["C", "2i", 0.36, 0.3895, 0.4463], ["C", "2i", 0.3831, 0.5264, 0.3721], ["C", "2i", 0.415, 0.7129, 0.9815], ["C", "2i", 0.4416, 0.0717, 0.1556], ["C", "2i", 0.4325, 0.9531, 0.7591], ["C", "2i", 0.4501, 0.1908, 0.0452], ["O", "2i", 0.1227, 0.8418, 0.5277], ["O", "2i", 0.4491, 0.0623, 0.6574], ["N", "2i", 0.2949, 0.6311, 0.4221], ["N", "2i", 0.3111, 0.9762, 0.1896], ["H", "2i", -0.0247, 0.342, 0.8238], ["H", "2i", 0.0819, 0.9201, 0.1507], ["H", "2i", 0.0763, 0.123, 0.9552], ["H", "2i", 0.1077, 0.2235, 0.224], ["H", "2i", 0.1798, 0.4583, 0.0867], ["H", "2i", 0.194, 0.6615, 0.9166], ["H", "2i", 0.21, 0.8643, 0.726], ["H", "2i", 0.2243, 0.2544, 0.6382], ["H", "2i", 0.3179, 0.2961, 0.8846], ["H", "2i", 0.4075, 0.6219, 0.0655], ["H", "2i", 0.4472, 0.3109, 0.4002], ["H", "2i", 0.4797, 0.5512, 0.2702]], "relaxed_in": "r²SCAN+rVV10", "starting_structure": "a measured one from the Crystallography Open Database", "slab": {"atoms": 216, "thickness_A": 29.3, "surface_cell": {"a": 7.27, "b": 10.85, "gamma": 108.6}}}, "ground_state": {"method": "r²SCAN+rVV10", "program": "dft", "energy_above_hull_meV_per_atom": 196, "magnetic_order": "none"}, "notes_on_the_results": {"notes": ["The remaining notes are on the crystal's structure and ground state.", "Its volume ends 6% smaller than in the measured structure from which it began. The calculation leaves out thermal and zero-point expansion."]}, "run_times": {"this_property": ["The learned potential PET-OMat, first guess at the structure, which DFT may not use (72 atoms): 52 s on 4 vCPUs (AMD EPYC).", "The learned potential PET-OMat, screening and relaxations of candidate slabs, 6 runs: from 10 s (at most 128 atoms) to 18 min (at most 200 atoms, 9 faces) on 16 vCPUs (AMD EPYC), summing to 33 min.", "r²SCAN+rVV10 relaxation in a fixed cell, 6 runs (6 k-points, cell with vacuum): from 94 s (144 atoms, 8 steps) to 6.8 min (216 atoms, 13 steps) on 16 vCPUs, summing to 21 min.", "r²SCAN+rVV10 single point, 12 runs: from 11 s (72 atoms, 18 k-points) to 2.4 min (216 atoms, 6 k-points, cell with vacuum) on 16 vCPUs, summing to 12 min.", "r²SCAN+rVV10 single point with band energies, 5 runs: from 14 s (72 atoms, 12 k-points, bands at 1 k-point) to 3.9 min (216 atoms, 6 k-points, bands at 17 k-points, cell with vacuum) on 16 vCPUs, summing to 12 min.", "HSE06 single point with band energies (72 atoms, 12 k-points, bands at 1 k-point): 60 s on 32 vCPUs (Intel Xeon).", "HSE06 single point, 3 runs (144 atoms, cell with vacuum): from 63 s (2 k-points) to 5.5 min (4 k-points) on 16 vCPUs, summing to 10 min.", "Together these used 24 vCPU-hours.", "These runs were for 3 cuts of its faces together."]}}